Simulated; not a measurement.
{"formula": "Cd2TeSe", "space_group": "I-42d", "property": "band gap", "method": {"name": "HSE06, without phonons or spin–orbit coupling, but for the values that name the coupling", "program": "dft", "known_error": "In our tests on 150 semiconductors to which it gave 1 to 4 eV, HSE06 missed the measured gap by 0.3 eV on average, and was up to about 1 eV too narrow in ionic ones."}, "notes": ["The change that spin–orbit coupling makes to the gap is from HSE06 made self-consistent with it.", "In our tests on 16 gaps under 4 eV, HSE06 with the coupling was 0.2 eV narrower than measured on average, and it can be 1 eV narrower in an ionic crystal."], "values": {"band_gap_eV": 1.47, "gap_type": "direct", "valence_top_at": "Γ", "conduction_bottom_at": "Γ", "least_direct_gap_eV": 1.47, "band_gap_with_spin_orbit_eV": 1.26, "least_direct_gap_with_spin_orbit_eV": 1.26}, "structure": {"cell": {"a": 6.309, "c": 12.603}, "sites": [["Cd", "8d", 0.2721, 0.25, 0.125], ["Te", "4a", 0, 0, 0], ["Se", "4b", 0, 0, 0.5]], "relaxed_in": "r²SCAN+rVV10", "starting_structure": "a calculated one from the Alexandria database"}, "ground_state": {"method": "r²SCAN+rVV10", "program": "dft", "energy_above_hull_meV_per_atom": 7, "band_gap_eV": 1.03, "band_gap_with_spin_orbit_eV": 0.85, "magnetic_order": "none"}, "run_times": {"this_property": ["HSE06 single point, 2 runs (8 atoms): 26 s (16 k-points) and 57 s (75 k-points) on 16 vCPUs (AMD EPYC).", "HSE06+SOC single point (8 atoms, 16 k-points): 1.9 min on 16 vCPUs (AMD EPYC).", "Together these used 52 vCPU-minutes."]}}